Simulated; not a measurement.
{"formula": "BiAl(BO3)2", "space_group": "C2", "property": "surface energy and band edges", "of": {"face": "(1 1 1)", "terminations": ["O, with Al at 0.60 Å beneath it as cut", "O, with O at 0.80 Å and Bi at 0.89 Å beneath it as cut"]}, "method": {"name": "r²SCAN on a slab", "program": "dft"}, "notes": ["The cut breaks 2.5 Al–O (1.77 Å) and 2.5 Bi–O (2.11 Å) bonds per nm², for the two new faces together.", "The slab's two sides differ, so its energy and stress are their means, and any pair of numbers is in the order of the terminations.", "The slab is bare and stoichiometric. A learned potential (PET-OMat) chose its cut.", "The values leave out spin–orbit coupling.", "The remaining notes are on the crystal's structure and ground state.", "With spin–orbit coupling a gap in r²SCAN is usually too narrow, so it needn't be nearer the real one than the gap without."], "caution": "Some of these results are doubtful; see the notes after them.", "structure": {"cell": {"a": 7.521, "b": 5.416, "c": 6.883, "beta": 105.89}, "sites": [["Bi", "2a", 0, 0, 0], ["Al", "2b", 0, 0.7325, 0.5], ["B", "4c", 0.2474, 0.5785, 0.2807], ["O", "4c", 0.1011, 0.9245, 0.7102], ["O", "4c", 0.1571, 0.5525, 0.4228], ["O", "4c", 0.2059, 0.7332, 0.1169]], "relaxed_in": "r²SCAN", "starting_structure": "a calculated one, made by putting other elements into a structure from the Materials Project or the Crystallography Open Database and relaxing it with the learned potential PET-OMat", "slab": {"atoms": 60, "thickness_A": 20.3, "surface_cell": {"a": 4.63, "b": 9.11, "gamma": 109.2}}}, "values": {"mean_surface_energy_J_per_m2": null, "ionisation_energy_eV": null, "electron_affinity_eV": null}, "ground_state": {"method": "r²SCAN", "program": "dft", "energy_above_hull_meV_per_atom": 26, "magnetic_order": "none"}, "notes_on_the_results": {"notes": ["As cut, the slab has an electric field inside, from a polar cut or from charge that passes between its sides, and it wasn't relaxed. Another termination of this face needn't have one. Such a field tilts a slab's levels, and makes its energy depend on its thickness. So its figures are unreliable, and none is given as a value.", "The remaining notes are on the crystal's structure and ground state.", "Without spin–orbit coupling, a wide gap in r²SCAN of an oxide of Bi is typically within about 10% of the measured edge of absorption."], "on_the_method": {"known_error": "None applies, since it gives no value."}}, "run_times": {"this_property": ["The learned potential PET-OMat, first guess at the structure, which DFT may not use (10 atoms): 13 s on 4 vCPUs (Intel Xeon).", "The learned potential PET-OMat, screening and relaxations of candidate slabs, 5 runs (at most 128 atoms): from 2.3 min (1 face) to 7.7 min (12 faces) on 16 vCPUs, summing to 20 min.", "r²SCAN single point, 10 runs: from 11 s (60 atoms, 6 k-points, cell with vacuum) to 2.2 min (50 atoms, 96 k-points, cell with vacuum) on 16 vCPUs, summing to 6.4 min.", "r²SCAN single point, 4 runs: from 7 s (10 atoms, 90 k-points) to 57 s (60 atoms, 12 k-points, cell with vacuum) on 4 vCPUs, summing to 1.8 min.", "r²SCAN single point, 5 runs: from 7 s (10 atoms, 120 k-points) to 79 s (50 atoms, 12 k-points, cell with vacuum) on 4 vCPUs, summing to 2.0 min.", "r²SCAN relaxation in a fixed cell, 5 runs (cell with vacuum): from 23 s (50 atoms, 6 k-points, 8 steps) to 68 s (70 atoms, 6 k-points, 8 steps) on 16 vCPUs, summing to 3.2 min.", "r²SCAN single point with band energies, 3 runs (12 k-points, bands at 22 k-points, cell with vacuum): from 37 s to 2.0 min (both of those: 70 atoms) on 16 vCPUs, summing to 3.6 min.", "r²SCAN single point with band energies, 2 runs (10 atoms, 48 k-points, bands at 1 k-point): 4 s each on 4 vCPUs (AMD EPYC).", "HSE06 single point with band energies (10 atoms, 48 k-points, bands at 3 k-points): 8 s on 16 vCPUs (AMD EPYC).", "HSE06 single point, 3 runs (6 k-points, cell with vacuum): from 48 s (60 atoms) to 59 s (50 atoms) on 16 vCPUs (AMD EPYC), summing to 2.8 min.", "r²SCAN relaxation in a fixed cell (50 atoms, 6 k-points, cell with vacuum, 8 steps): 2.6 min on 4 vCPUs (Intel Xeon Platinum 8488C).", "Together these used 10 vCPU-hours.", "These runs were for 6 cuts of its faces together."]}}